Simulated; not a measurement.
{"formula": "V6Ge2B", "space_group": "P-62m", "property": "magnetic moments under pressure", "method": {"name": "r²SCAN, from cells of slightly less and more volume with the shape and atoms relaxed, at 0 K", "program": "dft", "known_error": "In our tests of r²SCAN on three strongly magnetic metals, the net moment's fall with pressure was within 12% of the measured one in two of them, but three times too small in YFe₂, and in 29 crystals whose d ln m/d ln V was 1 or more, another meta-GGA found no magnetic order in half, and typically differed by a factor of two in the rest."}, "caution": "The crystal's structure or ground state is in some doubt; see the notes after the results.", "structure": {"cell": {"a": 6.589, "c": 3.051}, "sites": [["V", "3f", 0.2395, 0, 0], ["V", "3g", 0.6408, 0, 0.5], ["Ge", "2c", "1/3", "2/3", 0], ["B", "1b", 0, 0, 0.5]], "relaxed_in": "r²SCAN", "starting_structure": "a calculated one from the Open Quantum Materials Database"}, "values": {"log_moment_slope_with_log_volume": 37.2, "hydrostatic_bulk_modulus_GPa": 167}, "ground_state": {"method": "r²SCAN", "program": "dft", "energy_above_hull_meV_per_atom": 49, "magnetic_order": "antiferromagnetic", "kind_of_order_is_decided_in_this_method": false}, "notes_on_the_results": {"notes": ["With 2% less and more volume (steps of 0.02 in ln V), and the shape and atoms relaxed, in the same magnetic order, the pressure changes by +3.65 and −3.03 GPa, which is a bulk modulus of 167 GPa. Each 1% of volume changes a by 0.29% and c by 0.41%.", "The integral of the spin density's size, which is 0.26 μB per atom, changes by −85.22% when squeezed and by +63.58% when stretched, so d ln m/d ln V is 37.20.", "The remaining notes are on the crystal's structure and ground state.", "The magnetic order is undecided, since the lowest states are too close to rank with confidence. DFT often gives a metal weak moments that the real one lacks, so this one's may not be real."]}, "run_times": {"this_property": ["r²SCAN relaxation in a fixed cell, 10 runs (18 atoms, 384 k-points, spin-polarised): from 52 s (3 steps) to 6.5 min (4 steps) on 16 vCPUs, summing to 34 min."]}}